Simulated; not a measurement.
{"formula": "C22H18CuLu2N2O18", "space_group": "P-1", "property": "band gap", "method": {"name": "HSE06, without phonons or spin–orbit coupling", "program": "dft", "known_error": "In our tests on nine magnetic oxides of copper, HSE06's gap was always wider than the measured one, by 1.4 eV on average."}, "notes": ["Excitations within a partly filled d shell can absorb light far below this gap.", "Coordinates of k are in the reciprocal axes of the conventional cell.", "The remaining notes are on the crystal's structure and ground state.", "r²SCAN binds monovalent Cu in oxides too weakly against divalent Cu and the metal, by about 0.1 eV for each Cu atom in our test against measurement. So it makes Cu₂O unstable against CuO and Cu, though the real one is stable.", "r²SCAN+rVV10 can choose the wrong magnetic order, or give one to a crystal that really has none."], "caution": "The crystal's structure or ground state is in some doubt; see the notes after the results.", "values": {"band_gap_eV": 4.12, "gap_type": "direct", "valence_top_at": "zone-boundary point k = (0.5, 0, −0.5)", "conduction_bottom_at": "zone-boundary point k = (0.5, 0, −0.5)", "least_direct_gap_eV": 4.12, "sizes_of_the_largest_moments_within_atomic_spheres_μB": {"Cu": 0.74}}, "structure": {"cell": {"a": 6.441, "b": 7.844, "c": 12.94, "alpha": 102.75, "beta": 91.58, "gamma": 101.37}, "sites": [["N", "2i", 0.2158, 0.8909, 0.0504], ["H", "2i", 0.0033, 0.9457, 0.3653], ["H", "2i", 0.0799, 0.6302, 0.9804], ["H", "2i", 0.1083, 0.2247, 0.2963], ["H", "2i", 0.1444, 0.8242, 0.2715], ["H", "2i", 0.1585, 0.2982, 0.4211], ["H", "2i", 0.2175, 0.8918, 0.5152], ["H", "2i", 0.3802, 0.9946, 0.4275], ["H", "2i", 0.3271, 0.2722, 0.8338], ["H", "2i", 0.3647, 0.5113, 0.0613], ["Lu", "2i", 0.4283, 0.5751, 0.6475], ["Cu", "1a", 0, 0, 0], ["C", "2i", 0.0869, 0.8349, 0.3505], ["C", "2i", 0.0734, 0.3322, 0.6487], ["C", "2i", 0.2124, 0.7166, 0.0319], ["C", "2i", 0.2707, 0.873, 0.4351], ["C", "2i", 0.2702, 0.9173, 0.7745], ["C", "2i", 0.3518, 0.1997, 0.1193], ["C", "2i", 0.3733, 0.6535, 0.0746], ["C", "2i", 0.3743, 0.0107, 0.1123], ["C", "2i", 0.3884, 0.7226, 0.4151], ["C", "2i", 0.4559, 0.0422, 0.8437], ["C", "2i", 0.4574, 0.2252, 0.8653], ["O", "2i", 0.0893, 0.9222, 0.8045], ["O", "2i", 0.1367, 0.3626, 0.5603], ["O", "2i", 0.153, 0.4391, 0.7342], ["O", "2i", 0.2038, 0.2206, 0.0598], ["O", "2i", 0.2215, 0.2863, 0.3525], ["O", "2i", 0.3087, 0.8243, 0.6864], ["O", "2i", 0.4491, 0.671, 0.3244], ["O", "2i", 0.4235, 0.6424, 0.4875], ["O", "2i", 0.4779, 0.3269, 0.1787]], "relaxed_in": "r²SCAN+rVV10", "starting_structure": "a measured one from the Crystallography Open Database"}, "ground_state": {"method": "r²SCAN+rVV10", "program": "dft", "energy_above_hull_meV_per_atom": 154, "band_gap_eV": 1.92, "magnetic_order": "ferromagnetic", "kind_of_order_is_decided_in_this_method": false}, "notes_on_the_results": {"notes": ["Both edges belong to the majority spin.", "The remaining notes are on the crystal's structure and ground state.", "The magnetic order is undecided, since the lowest states are too close to rank with confidence.", "The gap depends on the order: in r²SCAN+rVV10 and on the same k-points, another state, with opposed spins and no net moment, has a gap that is 0.06 eV wider."]}, "run_times": {"this_property": ["HSE06 single point with band energies (63 atoms, 18 k-points, bands at 7 k-points, spin-polarised): 96 s on 32 vCPUs (AMD EPYC)."]}}